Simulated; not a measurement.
{"formula": "Sc4Mg3Co", "space_group": "P4/mmm", "property": "electric field gradients and quadrupole couplings", "method": {"name": "r²SCAN", "program": "dft", "known_error": "In our tests on 74 crystals, none a known magnet or with a U, 83 quadrupole couplings lay typically 10% from the measured ones, but small ones can be far off, and in four salts with nearly degenerate d orbitals Fe's Mössbauer splittings were mostly 1.6 to 3 times too large."}, "notes": ["The gradients are for atoms at rest. Vzz is the tensor's principal value of largest size. A coupling is the size of eQVzz/h, for the isotope's tabulated quadrupole moment Q (Stone, IAEA, INDC(NDS)-0833, 2021). A site's number counts its element's sites in the structure's order.", "The gradients are those of the magnetic state, whose order, uneven filling of the orbitals or slight distortion can give a site a gradient or an asymmetry that the structure's symmetry forbids. Where it makes a site's atoms differ, the largest is given. An NQR line leaves out the hyperfine field of that order, which would split it.", "The remaining notes are on the crystal's structure and ground state.", "r²SCAN puts the magnetic metals Cr, Fe and Co too low in energy beside many of their compounds, so one that has been made can seem unstable, most of all where that element is among its competing phases.", "r²SCAN can give a metal moments that are too large, or that the real one lacks, and can choose the wrong order."], "caution": "Some of these results are doubtful; see the notes after them.", "structure": {"cell": {"a": 3.215, "c": 16.656}, "sites": [["Sc", "2g", 0, 0, 0.1361], ["Sc", "2g", 0, 0, 0.4098], ["Mg", "1c", 0.5, 0.5, 0], ["Mg", "2h", 0.5, 0.5, 0.2699], ["Co", "1d", 0.5, 0.5, 0.5]], "relaxed_in": "r²SCAN", "starting_structure": "a calculated one from the Alexandria database"}, "values": {"sites": {"Sc1": {"Vzz_1e21_V_per_m2": -0.35, "asymmetry": 0.0, "Vzz_axis": "along c", "isotope": "45Sc", "quadrupole_coupling_size_MHz": 1.88, "highest_NQR_line_MHz": 0.402}, "Sc2": {"Vzz_1e21_V_per_m2": 1.3, "asymmetry": 0.0, "Vzz_axis": "along c (towards a neighbouring Sc)", "isotope": "45Sc", "quadrupole_coupling_size_MHz": 6.91, "highest_NQR_line_MHz": 1.48}, "Mg1": {"Vzz_1e21_V_per_m2": -0.82, "asymmetry": 0.0, "isotope": "25Mg", "quadrupole_coupling_size_MHz": 3.93, "highest_NQR_line_MHz": 1.18}, "Mg2": {"Vzz_1e21_V_per_m2": -0.6, "asymmetry": 0.0, "isotope": "25Mg", "quadrupole_coupling_size_MHz": 2.88, "highest_NQR_line_MHz": 0.865}, "Co": {"Vzz_1e21_V_per_m2": 0.33, "asymmetry": 0.0, "isotope": "59Co", "quadrupole_coupling_size_MHz": 3.38, "highest_NQR_line_MHz": 0.724}}}, "ground_state": {"method": "r²SCAN", "program": "dft", "energy_above_hull_meV_per_atom": 13, "magnetic_order": "ferromagnetic", "kind_of_order_is_decided_in_this_method": false}, "notes_on_the_results": {"notes": ["At Mg1, Mg2 and Co, a coarser mesh of k-points may change the gradient by up to a quarter, or by 0.04 × 10²¹ V/m² where it is small.", "The remaining notes are on the crystal's structure and ground state.", "The magnetic order is undecided, since the lowest states are too close to rank with confidence."]}, "run_times": {"this_property": ["r²SCAN single point with electric field gradients, 2 runs (8 atoms, spin-polarised): 25 s (1,176 k-points) and 45 s (2,352 k-points) on 16 vCPUs (AMD EPYC)."]}}